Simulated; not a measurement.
{"formula": "TlAsOF4", "space_group": "P2_1/c", "property": "electric field gradients and quadrupole couplings", "method": {"name": "r²SCAN", "program": "dft", "known_error": "In our tests on 74 crystals, 83 quadrupole couplings of various elements lay typically 10% from the measured ones, and within 25% four times in five, though small ones can be far off."}, "notes": ["The gradients are for atoms at rest. Vzz is the tensor's principal value of largest size. A coupling is the size of eQVzz/h, for the isotope's tabulated quadrupole moment Q (Stone, IAEA, INDC(NDS)-0833, 2021). A site's number counts its element's sites in the structure's order.", "Spin–orbit coupling is left out, which can move the gradients at and beside Tl. In our tests it moved some heavy elements' by next to nothing, and Bi's in Bi₂Se₃ by over half.", "We haven't compared a gradient at Tl with measurement, so the known error doesn't cover it.", "The remaining notes are on the crystal's structure and ground state.", "The gap of a halide in r²SCAN is typically 25 to 35% too narrow, by our tests."], "caution": "Some of these results are doubtful; see the notes after them.", "values": {"sites": {"Tl": {"Vzz_1e21_V_per_m2": -3.53, "asymmetry": 0.3}, "As": {"Vzz_1e21_V_per_m2": 6.22, "asymmetry": 0.41, "Vzz_axis": "towards a neighbouring F", "isotope": "75As", "quadrupole_coupling_size_MHz": 46.8, "highest_NQR_line_MHz": 24.0}, "O": {"Vzz_1e21_V_per_m2": -13.2, "asymmetry": 0.87, "isotope": "17O", "quadrupole_coupling_size_MHz": 8.18, "highest_NQR_line_MHz": 2.21}, "F1": {"Vzz_1e21_V_per_m2": 18.0, "asymmetry": 0.03}, "F2": {"Vzz_1e21_V_per_m2": 19.2, "asymmetry": 0.08}, "F3": {"Vzz_1e21_V_per_m2": 18.4, "asymmetry": 0.1}, "F4": {"Vzz_1e21_V_per_m2": 18.6, "asymmetry": 0.11}}}, "structure": {"cell": {"a": 5.171, "b": 5.997, "c": 14.779, "beta": 107.79}, "sites": [["Tl", "4e", 0.1604, 0.1373, 0.1478], ["As", "4e", 0.4891, 0.1192, 0.4221], ["O", "4e", 0.3062, 0.1005, 0.5075], ["F", "4e", 0.2726, 0.5754, 0.8432], ["F", "4e", 0.2797, 0.17, 0.8561], ["F", "4e", 0.2928, 0.6659, 0.5154], ["F", "4e", 0.3187, 0.62, 0.1577]], "relaxed_in": "r²SCAN", "starting_structure": "a guess, made by putting other elements into another crystal's structure, and relaxing or resizing it with learned potentials"}, "ground_state": {"method": "r²SCAN", "program": "dft", "energy_above_hull_meV_per_atom": 0, "magnetic_order": "none"}, "notes_on_the_results": {"notes": ["By Löwdin's projections, As's p orbital along the axis of Vzz holds 0.58 electrons, and the two across it 0.61 each on average. These counts move charge from anions to cations, so they compare only between sites with like neighbours, and to about 0.03 electron. In our tests an imbalance of under 0.2 electron followed the gradient poorly.", "Where the asymmetry is near 1, Vzz's sign and axis say little."]}, "run_times": {"this_property": ["r²SCAN single point with electric field gradients (28 atoms, 100 k-points): 16 s on 16 vCPUs (Intel Xeon).", "r²SCAN single point (28 atoms, 100 k-points): 30 s on 16 vCPUs (Intel Xeon).", "Together these used 12 vCPU-minutes."]}}